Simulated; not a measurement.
{"formula": "C12H16AgBF4N4O2", "space_group": "P-4", "property": "effective masses", "method": {"name": "r²SCAN+rVV10 without spin–orbit coupling or phonons, as the bare bands' conductivity masses, averaged over each edge's carriers at 300 K", "program": "The DFT code and BoltzTraP2 26.3.1"}, "notes": ["A carrier's mass is the harmonic mean over directions.", "The distance to the next band is the least at one k-point, among the states within 0.1 eV of the edge.", "Coordinates of k are in the reciprocal axes of the conventional cell.", "The remaining notes are on the crystal's structure and ground state.", "r²SCAN+rVV10 puts Cu's and Ag's filled d levels too high, so such a compound's gap is typically 0.6 to 1.1 eV too narrow, and can close."], "caution": "Some of these results are doubtful; see the notes after them.", "values": {"electron_mass_mₑ": 7.2, "electron_masses_by_direction_mₑ": {"in the ab plane": 14, "along c": 3.7}, "electron_density_of_states_mass_mₑ": 10, "effective_density_of_conduction_states_at_300_K_per_cm3": 8.2e+20, "conduction_bottom_at": "near k = (0.22, 0.47, 0)", "distance_to_the_next_conduction_band_eV": 0.0, "hole_mass_mₑ": 5.8, "hole_masses_by_direction_mₑ": {"in the ab plane": 4.9, "along c": 9.2}, "hole_density_of_states_mass_mₑ": 11, "effective_density_of_valence_states_at_300_K_per_cm3": 9.7e+20, "valence_top_at": "X", "distance_to_the_next_valence_band_eV": 0.0}, "structure": {"cell": {"a": 8.59, "c": 5.483}, "sites": [["Ag", "1a", 0, 0, 0], ["B", "1c", 0.5, 0.5, 0], ["C", "4h", 0.0979, 0.4077, 0.2218], ["C", "4h", 0.156, 0.2407, 0.5767], ["C", "4h", 0.2219, 0.3311, 0.3795], ["O", "2g", 0, 0.5, 0.3713], ["N", "4h", 0.1022, 0.1702, 0.7341], ["H", "4h", 0.0283, 0.3199, 0.1266], ["H", "4h", 0.1576, 0.4794, 0.0858], ["H", "4h", 0.2985, 0.4187, 0.4598], ["H", "4h", 0.2938, 0.2546, 0.2664], ["F", "4h", 0.3936, 0.4198, 0.8524]], "relaxed_in": "r²SCAN+rVV10", "starting_structure": "a measured one from the Crystallography Open Database"}, "ground_state": {"method": "r²SCAN+rVV10", "program": "dft", "energy_above_hull_meV_per_atom": 291, "magnetic_order": "none"}, "notes_on_the_results": {"notes": ["The conduction band comes within 0.02 eV of its bottom at X too.", "The remaining notes are on the crystal's structure and ground state.", "Its volume ends 12% smaller than in the measured structure from which it began. The calculation leaves out thermal and zero-point expansion."], "on_the_method": {"known_error": "We have no test on bands as narrow as its electrons' and holes', whose masses depend strongly on the functional, and whose real carriers often hop as small polarons."}}, "run_times": {"this_property": ["r²SCAN+rVV10 single point with band energies, 5 runs (40 atoms, 24 k-points): from 16 s (bands at 26 k-points) to 48 s (bands at 320 k-points) on 16 vCPUs (AMD EPYC), summing to 3.0 min.", "r²SCAN+rVV10 single point with band energies (40 atoms, 24 k-points, bands at 2 k-points): 16 s on 4 vCPUs (AMD EPYC).", "BoltzTraP2, band interpolation and Boltzmann transport (40 atoms, 9 bands, 416 irreducible k-points): 5 s on 4 vCPUs (AMD EPYC).", "Together these used 49 vCPU-minutes."]}}